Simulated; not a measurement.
{"formula": "Ba6AuAs2P", "space_group": "P2_1/c", "property": "orbital make-up of the electronic states", "method": {"name": "r²SCAN+rVV10, with Löwdin's projections of the states", "program": "our DFT code", "known_error": "In our tests on 61 crystals, our DFT code and VASP agreed within 0.05 eV on a centre and 1 point on a share nine times in ten, but another choice of orbitals often changes a share by 10 to 60% of itself, and typically moves a centre by 0.1 eV, or by 0.3 for an early metal's d and 0.7 for a metal's p."}, "notes": ["Our DFT code projects the states on free atoms' orbitals, made orthogonal by Löwdin's method, and our own script averages over energy, so counts and shares are approximate.", "A shell's centre is the mean energy of the middle 80% of its filled states, over all its element's atoms, and its marks are the means around their 10% and 90% points. Its count includes its share of the bonds, so a formally empty shell has one too.", "Energies are from the valence-band top, and states are counted down to −12 eV, or −17 for Ba 5p, As 4s, As 4p and P 3p. A shell may have gaps between its marks, so its centre is a mean and needn't be a level. Weight in a distant band can pull a mark far out, and the centre too.", "The shares of the highest filled and the lowest empty state are means over any states that are degenerate with them. Those within 0.3 eV can differ, since a flatter band nearby can outweigh that state.", "The rest of the states lies in shells that aren't named, such as most elements' outer s, or in no orbital, as between the atoms. Most metals' empty p shells aren't projected on, so their neighbours' counts and shares take in part of that weight.", "The empty d shell of Ba is projected on for the shares, and not for the counts.", "The d shell of Ba is wide enough to take in part of the neighbours' states, so its weight in the filled states can be too high.", "These states are calculated without spin–orbit coupling, which would split Au 5d and Ba 5p.", "The remaining notes are on the crystal's structure and ground state.", "The ground state's two gaps alone don't show whether spin–orbit coupling has inverted the bands."], "caution": "The crystal's structure or ground state is in some doubt; see the notes after the results.", "structure": {"cell": {"a": 8.12, "b": 8.474, "c": 13.417, "beta": 120.26}, "sites": [["Ba", "4e", 0.1231, 0.1837, 0.436], ["Ba", "4e", 0.223, 0.6971, 0.4038], ["Ba", "4e", 0.4386, 0.0938, 0.2601], ["Au", "2a", 0, 0, 0], ["As", "4e", 0.1797, 0.0904, 0.7226], ["P", "2d", 0.5, 0, 0.5]], "relaxed_in": "r²SCAN+rVV10", "starting_structure": "a calculated one from the Alexandria database"}, "values": {"filled_shells": {"Ba 5p": {"electrons_per_atom": 6.0, "centre_eV": -14.26, "lower_mark_eV": -14.6, "upper_mark_eV": -14.0}, "Au 5d": {"electrons_per_atom": 9.8, "centre_eV": -4.8, "lower_mark_eV": -5.0, "upper_mark_eV": -4.7}, "As 4s": {"electrons_per_atom": 1.8, "centre_eV": -9.82, "lower_mark_eV": -10.6, "upper_mark_eV": -9.7}, "As 4p": {"electrons_per_atom": 4.9, "centre_eV": -1.84, "lower_mark_eV": -2.5, "upper_mark_eV": -1.5}, "P 3p": {"electrons_per_atom": 5.0, "centre_eV": -2.02, "lower_mark_eV": -3.0, "upper_mark_eV": -1.6}}, "shares_within_0.3_eV_of_the_valence_band_top_percent": {"Ba 5d": 61, "As 4p": 4, "P 3p": 4, "As 4s": 1, "the rest": 31}, "shares_within_0.3_eV_of_the_conduction_band_bottom_percent": {"Ba 5d": 71, "As 4p": 3, "P 3p": 2, "As 4s": 1, "Au 5d": 1, "the rest": 23}, "shares_of_the_highest_filled_state_percent": {"Ba 5d": 62, "P 3p": 4, "As 4p": 3, "As 4s": 1, "the rest": 30}, "shares_of_the_lowest_empty_state_percent": {"Ba 5d": 57, "As 4p": 2, "As 4s": 2, "Au 5d": 1, "P 3p": 1, "the rest": 37}}, "ground_state": {"method": "r²SCAN+rVV10", "program": "our DFT code", "energy_above_hull_meV_per_atom": 91, "magnetic_order": "none"}, "notes_on_the_results": {"notes": ["The highest energy at which Ba 5p holds most of the states is −13.94 eV, and the next band begins 3.85 eV above that.", "The remaining notes are on the crystal's structure and ground state.", "In r²SCAN+rVV10, a gap as narrow as this crystal's is often half the real one, or less."]}, "run_times": {"this_property": ["Our DFT code, r²SCAN+rVV10 single point with density of states, 2 runs (20 atoms, 48 k-points, 245-point k-mesh for the density of states): 63 s to 1.9 min each on 16 vCPUs.", "Of these, the runs added for the analysis of the shells (methods run: r²SCAN+rVV10) used 31 vCPU-minutes.", "Of these, the runs added for the analysis of the band edges (methods run: r²SCAN+rVV10) used 17 vCPU-minutes.", "A calculation may also rest on runs that weren't added for it."]}}